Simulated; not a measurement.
{"formula": "Ba3Bi2O6", "space_group": "I4/mmm", "property": "phonon spectrum", "method": {"name": "harmonic phonons by finite displacements in r²SCAN", "program": "Our DFT code for the forces and phonopy 4.13 for the interpolation, with our own scripts for the force constants and sums", "known_error": "In our tests of r²SCAN, 11 of 136 crystals with a measured structure had an imaginary mode, and in 7 crystals whose lowest mode was at 20i to 73i cm⁻¹, VASP's lay within 9 cm⁻¹ of it."}, "notes": ["The force constants are from frozen waves at 10 distinct wavevectors, on a superlattice that is at least 12 Å across.", "The LO–TO splitting is from Born charges and ε∞ found by perturbation theory in our DFT code with r²SCAN.", "The optical frequencies at Γ are without the shift of the longitudinal modes.", "The zone's boundary is listed only where a wave doubles the cell.", "The dispersion's lines are in the reciprocal axes of the conventional cell, and run from Γ up to the wave that doubles the primitive cell. At ζ = 0 the longitudinal modes have their shift for that direction.", "A negative frequency is an imaginary one.", "Wavevectors q are in the reciprocal axes of the conventional cell.", "The vibrations are calculated without spin–orbit coupling, which can shift them with such heavy atoms."], "caution": "Some of these results are doubtful; see the notes after them.", "structure": {"cell": {"a": 4.569, "c": 20.377}, "sites": [["Ba", "2a", 0, 0, 0], ["Ba", "4e", 0, 0, 0.1808], ["Bi", "4e", 0, 0, 0.4067], ["O", "4e", 0, 0, 0.3041], ["O", "8g", 0, 0.5, 0.0927]], "relaxed_in": "r²SCAN", "starting_structure": "a calculated one, made by putting other elements into a structure from the Materials Project or the Crystallography Open Database and relaxing it with the learned potential PET-OMat"}, "values": {"has_imaginary_modes": true, "most_imaginary_frequency_cm-1": -97, "most_imaginary_at": "q = (1/2, 1/2, 0)", "highest_frequency_cm-1": 635, "optical_frequencies_at_gamma_cm-1": [41, 41, 42, 42, 57, 57, 71, 71, 97, 102, 119, 119, 137, 139, 139, 141, 154, 160, 160, 173, 173, 202, 214, 225, 225, 228, 228, 292, 531, 571], "highest_longitudinal_frequency_at_gamma_cm-1": 635, "frequencies_at_zone_boundary_cm-1": {"q = (1/2, 1/2, 0)": [-97, -82, -71, -58, -49, 60, 60, 61, 65, 68, 74, 92, 94, 105, 117, 134, 136, 137, 140, 162, 162, 259, 263, 275, 277, 281, 327, 485, 487, 513, 515, 569, 603], "q = (1/2, 0, 1/2)": [-89, 47, 51, 57, 59, 59, 67, 69, 70, 82, 86, 86, 98, 121, 126, 136, 137, 140, 142, 181, 182, 189, 197, 210, 218, 228, 249, 307, 310, 512, 515, 554, 591], "q = (0, 0, 1)": [21, 21, 29, 29, 46, 46, 50, 50, 62, 74, 74, 77, 106, 120, 120, 143, 143, 151, 152, 154, 159, 159, 172, 172, 204, 219, 219, 233, 233, 241, 294, 571, 634]}, "dispersion_cm-1": {"(ζ, 0, 0)": {"ζ = 0": [0, 0, 0, 41, 42, 42, 44, 57, 57, 71, 93, 97, 102, 119, 128, 137, 139, 139, 141, 154, 160, 173, 173, 202, 208, 214, 225, 225, 228, 292, 498, 531, 571], "ζ = 1/2": [-89, 46, 53, 54, 62, 65, 67, 68, 71, 72, 86, 92, 98, 117, 130, 132, 136, 142, 146, 177, 181, 194, 197, 209, 218, 228, 249, 305, 311, 513, 514, 554, 591], "ζ = 1": [21, 21, 29, 29, 46, 46, 50, 50, 62, 74, 74, 77, 106, 120, 120, 143, 143, 151, 152, 154, 159, 159, 172, 172, 204, 219, 219, 233, 233, 241, 294, 571, 634]}, "(ζ, ζ, 0)": {"ζ = 0": [0, 0, 0, 41, 42, 42, 44, 57, 57, 71, 93, 97, 102, 119, 128, 137, 139, 139, 141, 154, 160, 173, 173, 202, 208, 214, 225, 225, 228, 292, 498, 531, 571], "ζ = 1/4": [-29, -27, 6, 51, 51, 52, 65, 68, 69, 81, 84, 84, 104, 114, 116, 120, 134, 138, 146, 147, 152, 212, 238, 244, 265, 278, 303, 400, 404, 464, 516, 542, 578], "ζ = 1/2": [-97, -82, -71, -58, -49, 60, 60, 61, 65, 68, 74, 92, 94, 105, 117, 134, 136, 137, 140, 162, 162, 259, 263, 275, 277, 281, 327, 485, 487, 513, 515, 569, 603]}, "(0, 0, ζ)": {"ζ = 0": [0, 0, 0, 41, 41, 42, 42, 57, 57, 71, 71, 102, 119, 119, 123, 137, 139, 139, 151, 154, 160, 160, 173, 173, 202, 225, 225, 228, 228, 249, 292, 571, 635], "ζ = 1/2": [12, 12, 35, 37, 37, 44, 44, 53, 53, 73, 73, 95, 112, 120, 120, 141, 141, 145, 153, 153, 160, 160, 173, 173, 203, 221, 221, 231, 231, 245, 293, 571, 634], "ζ = 1": [21, 21, 29, 29, 46, 46, 50, 50, 62, 74, 74, 77, 106, 120, 120, 143, 143, 151, 152, 154, 159, 159, 172, 172, 204, 219, 219, 233, 233, 241, 294, 571, 634]}}, "density_of_states": {"bin_width_cm-1": 40, "percent_of_modes": [3, 21, 15, 15, 7, 5, 7, 6, 1, 1, 1, 2, 4, 3, 3, 0], "percent_imaginary": 4.8}, "mean_frequency_cm-1": null, "zero_point_energy_meV_per_atom": null, "vibrational_entropy_J_per_K_mol_atoms": null, "isochoric_heat_capacity_J_per_K_mol_atoms": null}, "ground_state": {"method": "r²SCAN", "program": "our DFT code", "energy_above_hull_meV_per_atom": 42, "magnetic_order": "none"}, "notes_on_the_results": {"notes": ["There are imaginary modes at 7 of the 10 wavevectors that were calculated. The lowest calculated mode is 97i cm⁻¹ at q = (1/2, 1/2, 0). It has 87% of its kinetic energy on O and 13% on Ba. O moves furthest. So the crystal would distort at 0 K, unless zero-point motion prevents it. Heat can make such a structure stable, which harmonic phonons can't show.", "The sums over the modes don't count as values, since they need every mode to be real. With every imaginary mode, which is 4.8% of all, taken as a real one of the same size, the sums over the zone give a mean frequency of 189 cm⁻¹, a zero-point energy of 35.2 meV per atom, and at 298 K an entropy of 36.4 and a heat capacity of 22.6 J/(K·mol of atoms).", "The remaining notes are on the crystal's structure and ground state.", "The crystal lies 42 meV per atom above another structure of this formula, one built by analogy with a form of Ba₃Sb₂O₆, in space group P-1.", "At its size, the gap in r²SCAN is typically 20 to 40% too narrow, by our tests, and can be under half the real one."]}, "run_times": {"this_property": ["Our DFT code, r²SCAN single point (11 atoms, 512 k-points): 23 s on 4 vCPUs (Intel Xeon).", "Our DFT code, r²SCAN single point, 68 runs: from 15 s (11 atoms, 512 k-points) to 8.6 min (44 atoms, 128 k-points) on 16 vCPUs, summing to 2.9 h.", "Our DFT code, r²SCAN DFPT permittivity and Born charges with their ground state (11 atoms, 100 k-points, further k-points of its own for the field's response): 42 s on 16 vCPUs (AMD EPYC).", "phonopy, phonon spectrum and thermal properties from given force constants (11 atoms): 4 s on 4 vCPUs (AMD EPYC).", "phonopy, phonon density of states from given force constants (11 atoms): 3 s on 4 vCPUs (AMD EPYC).", "phonopy, phonon dispersion from given force constants (11 atoms): 3 s on 4 vCPUs (AMD EPYC).", "Together these used 46 vCPU-hours."]}}